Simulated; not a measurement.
{"formula": "Rb5SiO4(OH)", "space_group": "C2/m", "property": "spin–orbit splittings at the band edges", "method": {"name": "r²SCAN with spin–orbit coupling", "program": "dft", "known_error": "In our tests on 11 semiconductors with no atom heavier than tellurium, r²SCAN's split-off energies were typically 5% under the measured ones (in Carrier and Wei, arXiv:cond-mat/0403409), while its gaps are usually too narrow, and its spin splittings have had only one test against measurement (Sakano et al., arXiv:1205.3005)."}, "notes": ["The bands, and so the gap, were made self-consistent with spin–orbit coupling, with no atom moved.", "The crystal has an inversion, which with time reversal keeps every level twofold, so no band's spins are split.", "Coordinates of k are in the reciprocal axes of the conventional cell.", "The remaining notes are on the crystal's structure and ground state.", "The gap in r²SCAN is typically 20 to 30% too narrow, by our tests."], "structure": {"cell": {"a": 7.381, "b": 10.773, "c": 11.957, "beta": 106.26}, "sites": [["Rb", "4g", 0, 0.1924, 0], ["Rb", "4i", 0.2311, 0, 0.4694], ["Rb", "4i", 0.2874, 0, 0.8969], ["Rb", "8j", 0.1526, 0.2598, 0.3017], ["H", "4h", 0, 0.2879, 0.5], ["Si", "4i", 0.3294, 0, 0.1957], ["O", "4h", 0, 0.1985, 0.5], ["O", "4i", 0.1084, 0, 0.2019], ["O", "4i", 0.4783, 0, 0.3276], ["O", "8j", 0.1303, 0.3753, 0.875]], "relaxed_in": "r²SCAN", "starting_structure": "a calculated one from the Materials Project"}, "values": {"r²SCAN_gap_without_the_coupling_eV": 3.36, "r²SCAN_gap_with_the_coupling_eV": 3.36, "valence_top_at": "zone-boundary point k = (0, 1, 0)", "conduction_bottom_at": "Γ", "valence_spin_splitting_meV": 0, "valence_spin_splitting_coefficient_α_eV_Å": 0, "conduction_spin_splitting_meV": 0, "conduction_spin_splitting_coefficient_α_eV_Å": 0}, "ground_state": {"method": "r²SCAN", "program": "dft", "energy_above_hull_meV_per_atom": 0, "magnetic_order": "none"}, "notes_on_the_results": {"notes": ["Without the coupling, neither edge is a threefold level that lies clear of the other bands, so no split-off energy is given."]}, "run_times": {"this_property": ["r²SCAN+SOC single point with band energies (24 atoms, 24 k-points, with a search for the band edges over many further k-points): 25 s on 16 vCPUs (AMD EPYC)."]}}